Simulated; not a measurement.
{"formula": "Na3Np2VN6", "space_group": "C2/m", "property": "band gap", "method": {"name": "HSE06, without phonons or spin–orbit coupling", "program": "dft", "known_error": "We have no test on such magnets, and in our tests on four magnetic dioxides of actinides HSE06 missed the measured gap by 0.3 eV on average."}, "notes": ["The least direct gap is taken within one spin.", "Spin–orbit coupling, which is left out, splits the 5f bands of neptunium, and may change this gap markedly.", "HSE06's band edges were sought on its k-mesh, at points where the ground state's bands lie at or near their edges, and where its own levels pointed to a narrower gap. So a place that symmetry doesn't fix is usually taken from those bands, and is only rough.", "HSE06 can open a false gap in a magnetic chalcogenide, pnictide or intermetallic compound of V, Cr, Fe, Co or Ni that is really a metal, or make a real gap far too wide: in one of our tests three times the measured one.", "HSE06 with spin–orbit coupling isn't set up here for magnets.", "Coordinates of k are in the reciprocal axes of the conventional cell.", "The remaining notes are on the crystal's structure and ground state.", "A partly filled 5f shell has several states in r²SCAN, and a calculation can end in one that is up to 0.1 eV per atom above the lowest, with another gap and another ranking of the magnetic orders. In our tests, r²SCAN's volumes for metals with moments on uranium, plutonium or americium ran from 6% too small to 15% too large.", "The ground state's moments on neptunium are the spins alone, without the orbital moments that spin–orbit coupling brings. The real moments on neptunium, and their order, may be quite different, and in many such metals they vanish.", "r²SCAN puts the filled 5f levels of neptunium too high and the empty ones too low, so the real gap may be much wider than r²SCAN's.", "The ground state's two gaps alone don't show whether spin–orbit coupling has inverted the bands.", "r²SCAN can choose the wrong magnetic order, or give one to a crystal that really has none."], "caution": "The crystal's structure or ground state is in some doubt; see the notes after the results.", "structure": {"cell": {"a": 5.699, "b": 9.882, "c": 5.912, "beta": 108.52}, "sites": [["Na", "2a", 0, 0, 0], ["Na", "4g", 0, 0.3406, 0], ["Np", "4h", 0, 0.1668, 0.5], ["V", "2d", 0, 0.5, 0.5], ["N", "4i", 0.2339, 0, 0.6873], ["N", "8j", 0.226, 0.3361, 0.6874]], "relaxed_in": "r²SCAN", "starting_structure": "a calculated one from the Alexandria database"}, "values": {"band_gap_eV": 1.41, "gap_type": "indirect", "valence_top_at": "near k = (0.31, 0, 0.12)", "conduction_bottom_at": "Γ", "least_direct_gap_eV": 1.45, "least_direct_gap_at": "zone-boundary point k = (0, 0, 0.5)", "band_gap_with_spin_orbit_eV": null}, "ground_state": {"method": "r²SCAN", "program": "dft", "energy_above_hull_meV_per_atom": 95, "band_gap_eV": 0.09, "band_gap_with_spin_orbit_eV": 0.16, "magnetic_order": "ferromagnetic", "kind_of_order_is_decided_in_this_method": false}, "notes_on_the_results": {"notes": ["Both edges belong to the majority spin.", "The remaining notes are on the crystal's structure and ground state.", "The magnetic order is undecided, since the lowest states are too close to rank with confidence.", "The gap depends on the order: in r²SCAN and on the same k-points, another state, with opposed spins and no net moment, has a gap of 0.44 eV."]}, "run_times": {"this_property": ["HSE06 single point with band energies, 2 runs (12 atoms, 45 k-points, bands at 11 k-points, spin-polarised): 7.4 to 7.7 min each on 16 vCPUs (Intel Xeon).", "PBEsol+U single point, 6 runs (12 atoms, 3×3×3 k-mesh, spin-polarised): 9 to 24 s each on 4 vCPUs (Intel Xeon), summing to 91 s.", "PBEsol+U search for the lowest filling of the orbitals (12 atoms, 3×3×3 k-mesh, spin-polarised, light settings): 63 s on 4 vCPUs (Intel Xeon).", "Together these used 4.2 vCPU-hours."]}}